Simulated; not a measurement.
{"formula": "La2PtSi", "space_group": "Amm2", "property": "orbital make-up of the electronic states", "method": {"name": "r²SCAN, with Löwdin's projections of the states", "program": "our DFT code", "known_error": "In our tests on 61 crystals, our DFT code and VASP agreed within 0.05 eV on a centre and 1 point on a share nine times in ten, but another choice of orbitals often changes a share by 10 to 60% of itself, and typically moves a centre by 0.1 eV, or by 0.3 for an early metal's d and 0.7 for a metal's p."}, "notes": ["Our DFT code projects the states on free atoms' orbitals, made orthogonal by Löwdin's method, and our own script averages over energy, so counts and shares are approximate.", "A shell's centre is the mean energy of the middle 80% of its filled states, over all its element's atoms, and its marks are the means around their 10% and 90% points. Its count includes its share of the bonds, so a formally empty shell has one too.", "Energies are from the Fermi level, and states are counted down to −12 eV, or −17 for La 5d and Si 3p. A shell may have gaps between its marks, so its centre is a mean and needn't be a level. Weight in a distant band can pull a mark far out, and the centre too.", "Densities of states are of both spins, and are converged to about 5%, except beside narrow peaks and in dips. Those at the Fermi level are averaged over about 0.1 eV, so beside a steep edge they take in its tail.", "The rest of the states lies in shells that aren't named, such as most elements' outer s, or in no orbital, as between the atoms. Most metals' empty p shells aren't projected on, so their neighbours' counts and shares take in part of that weight.", "The d shell of La is wide enough to take in part of the neighbours' states, so its weight in the filled states and at the Fermi level can be too high.", "The f shell of La is empty in the free atom, so its count is mixed in from other states, and its weight in the filled states and at the Fermi level depends much on the projection.", "These states are calculated without spin–orbit coupling, which would split Pt 5d."], "structure": {"cell": {"a": 4.319, "b": 4.288, "c": 11.202}, "sites": [["La", "2a", 0, 0, 0], ["La", "2b", 0.5, 0, 0.2778], ["Pt", "2a", 0, 0, 0.7129], ["Si", "2b", 0.5, 0, 0.5727]], "relaxed_in": "r²SCAN", "starting_structure": "a calculated one from the Alexandria database"}, "values": {"filled_shells": {"La 5d": {"electrons_per_atom": 2.1, "centre_eV": -2.21, "lower_mark_eV": -5.7, "upper_mark_eV": -0.4}, "La 4f": {"electrons_per_atom": 0.2, "centre_eV": -1.73, "lower_mark_eV": -4.2, "upper_mark_eV": -0.3}, "Pt 5d": {"electrons_per_atom": 8.9, "centre_eV": -3.5, "lower_mark_eV": -4.2, "upper_mark_eV": -2.4}, "Si 3p": {"electrons_per_atom": 3.0, "centre_eV": -2.08, "lower_mark_eV": -4.4, "upper_mark_eV": -0.5}}, "states_at_the_fermi_level_per_eV_per_atom": 0.45, "mean_states_per_eV_per_atom_in_ranges_from_the_fermi_level": {"−1.5 to 0 eV": 0.77, "−0.3 to 0 eV": 0.4, "0 to 0.3 eV": 0.74, "0 to 1.5 eV": 0.94}, "shares_at_the_fermi_level_percent": {"La 5d": 50, "Si 3p": 18, "Pt 5d": 7, "La 4f": 7, "the rest": 18}, "states_at_the_fermi_level_per_eV_per_atom_of_its_element": {"La 5d": 0.45, "La 4f": 0.062, "Pt 5d": 0.13, "Si 3p": 0.33}}, "ground_state": {"method": "r²SCAN", "program": "our DFT code", "energy_above_hull_meV_per_atom": 25, "magnetic_order": "none"}, "notes_on_the_results": {"notes": ["Within 1.5 eV of the Fermi level the density of states, per eV and atom and averaged over about 0.1 eV, is highest (1.26) at +1.05 eV. Within 1.5 eV of the Fermi level it is lowest (0.41) at −0.10 eV."]}, "run_times": {"this_property": ["Our DFT code, r²SCAN single point with density of states (4 atoms, 648 k-points, 3,840-point k-mesh for the density of states): 23 s on 16 vCPUs (AMD EPYC)."]}}